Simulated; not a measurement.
{"formula": "Dy2Ni2In", "space_group": "Cmmm", "property": "electric field gradients and quadrupole couplings", "method": {"name": "r²SCAN", "program": "our DFT code", "known_error": "In our tests on 74 crystals, 83 quadrupole couplings of various elements lay typically 10% from the measured ones, and within 25% four times in five, though small ones can be far off."}, "notes": ["The gradients are for atoms at rest. Vzz is the tensor's principal value of largest size. A coupling is the size of eQVzz/h, for the isotope's tabulated quadrupole moment Q (Stone, IAEA, INDC(NDS)-0833, 2021).", "Spin–orbit coupling is left out, which can move the gradients at and beside In. In our tests it moved some heavy elements' by next to nothing, and Bi's in Bi₂Se₃ by over half.", "The gradient at Ni is less sure than the known error says. In our repeats of gradients over 0.3 × 10²¹ V/m² that passed our other checks, our DFT code's and VASP's sizes differed by over a quarter at 17 of 48 sites of Ni and 12 of 44 of Ir, against 4% of all others.", "In our tests on five metals of lanthanides with 4f in the core, each relaxed in both codes, our DFT code's and VASP's gradients at atoms other than the lanthanide and Pt differed by up to a quarter, and small ones and their asymmetries by more.", "Any hyperfine field from the 4f moments of Dy is left out.", "The remaining notes are on the crystal's structure and ground state.", "Dy is calculated as trivalent, with its 4f electrons held in the core, so their moment and levels are left out. Its PAW file is pslibrary's, regenerated with an added f projector that was set by agreement with VASP."], "caution": "Some of these results are doubtful; see the notes after them.", "values": {"sites": {"Dy": {"Vzz_1e21_V_per_m2": null}, "Ni": {"Vzz_1e21_V_per_m2": 5.5, "asymmetry": 0.58, "isotope": "61Ni", "quadrupole_coupling_size_MHz": 21.5, "highest_NQR_line_MHz": 11.4}, "In": {"Vzz_1e21_V_per_m2": -12.5, "asymmetry": 0.25, "Vzz_axis": "along b (towards a neighbouring Ni)", "isotope": "115In", "quadrupole_coupling_size_MHz": 233, "highest_NQR_line_MHz": 38.6}}}, "structure": {"cell": {"a": 3.876, "b": 14.185, "c": 3.644}, "sites": [["Dy", "4i", 0, 0.1383, 0], ["Ni", "4j", 0, 0.3001, 0.5], ["In", "2c", 0.5, 0, 0.5]], "relaxed_in": "r²SCAN", "starting_structure": "a calculated one from the Materials Project"}, "ground_state": {"method": "r²SCAN", "program": "our DFT code", "energy_above_hull_meV_per_atom": 0, "magnetic_order_without_4f_moments": "none"}, "notes_on_the_results": {"notes": ["In 10²¹ V/m², Vzz comes out as −2.95 (asymmetry 0.45) at Dy. That isn't given as a value, since the 4f electrons are frozen as a round shell, which leaves out their own gradient.", "By Löwdin's projections, In's p orbital along the axis of Vzz holds 0.91 electrons, and the two across it 0.76 each on average. These counts move charge from anions to cations, so they compare only between sites with like neighbours, and to about 0.03 electron. In our tests an imbalance of under 0.2 electron followed the gradient poorly.", "At Ni, a coarser mesh of k-points may change the gradient by up to a quarter, or by 0.04 × 10²¹ V/m² where it is small.", "The remaining notes are on the crystal's structure and ground state.", "Learned potentials relaxed some other structures of this formula and put them higher, and DFT didn't calculate them, so one may still be lower."]}, "run_times": {"this_property": ["Our DFT code, r²SCAN single point with electric field gradients (5 atoms, 4,116 k-points): 21 s on 16 vCPUs (AMD EPYC).", "Our DFT code, r²SCAN single point with electric field gradients (5 atoms, 1,872 k-points): 34 s on 4 vCPUs (AMD EPYC).", "Our DFT code, r²SCAN single point (5 atoms, 896 k-points): 31 s on 4 vCPUs (AMD EPYC).", "Together these used 9.9 vCPU-minutes."]}}